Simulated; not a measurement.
{"material": "amorphous SiO₂/largely crystalline HfO₂ with an oxide layer of 75% Mg and 25% Ba", "family": "dipole layers between amorphous silica and largely crystalline hafnia", "design": {"dopant": "Mg", "codopant": "Ba", "share": 25}, "added_cations_1e14_per_cm2": {"Ba": 1.81, "Mg": 5.44}, "method": "Learned potentials made this structure. NEP89 quenched the two films, and PET-MAD relaxed them, and then, with every mass set to 25 u, melted the middle of the stack at 5000 K, held it at 3200 K for 4.5 ps, cooled it to 1400 K in 9 ps and then to 100 K, and relaxed it. r²SCAN at 500 eV (PAW, Γ point, dipole correction) then relaxed it for up to 12 steps, towards 0.12 eV/Å. Atoms tagged 0 stayed where the potentials put them, and those tagged 2 moved as one body. The undoped stacks' and crystalline oxides' values were calculated beforehand in the DFT code, with the same PAW files. A threshold shift is the vacuum step of a blank, which is the same stack with a layer of HfO₂, less this stack's.", "check_against_measurements": "This method missed its check: for six elements, differences between mean shifts were 0.32 V off, where 0.25 was allowed and predicting no change gives 0.44. That supports a large change's direction, and not its size. The other quantities are unchecked. No measured shift was compared for Ba.", "limits": "There is no silicon channel, gate metal or fixed charge, and the layer was put at the interface by hand. The potentials have no explicit long-range electrostatics. PET-MAD's energies favour large dipoles more than r²SCAN's do, so it probably exaggerates differences between layers. The slab's free faces can set its gap. The melt's height is fixed by an assumed volume for each oxide, which the added thickness mostly repeats.", "note": "This is one small glass. Its step scatters from glass to glass by 0.6 to 1.2 V, depending on the layer, so only the mean of many is a prediction. A state's shares are as the DFT code divides it among the atoms, and another division would give other shares.", "zero_of_the_shifts": "The blank only adds HfO₂ to HfO₂, which should shift nothing, yet its vacuum step lies 0.26 ± 0.05 V from that of the stack with no layer, for an unknown cause. So the zero of these shifts is unsure by about that much, and those from the blank were mostly more negative than the measured ones.", "threshold_shift_of_all_cells_V": {"mean": -0.705, "standard_error": 0.079, "cells": 128, "mean_from_the_stack_with_no_layer": -0.441}, "r2SCAN": {"vacuum_step_hafnia_less_silica_eV": -1.64, "slab_gap_eV": 3.848, "highest_filled_state_shares": {"O": 0.94, "Si": 0.03, "Hf": 0.01, "Mg": 0.02, "Ba": 0.0}, "lowest_empty_state_shares": {"O": 0.4, "Si": 0.0, "Hf": 0.6, "Mg": 0.0, "Ba": 0.0}, "threshold_shift_V": 0.218, "largest_force_left_eV_per_angstrom": 0.076, "dopants": {"Ba": {"effective_coordination_number": 4.64, "oxygen_bond_angstrom": 2.664, "share_of_its_oxygens_on_Si": 0.88, "share_of_its_oxygens_on_Hf": 0.38}, "Mg": {"effective_coordination_number": 4.37, "oxygen_bond_angstrom": 2.013, "share_of_its_oxygens_on_Si": 0.56, "share_of_its_oxygens_on_Hf": 0.52}}, "Si_O_Si_bridges": 40, "oxygens_on_one_Si": 16, "O_O_bonds": 0}, "structure_from_the_learned_potentials": {"cell_angstrom": [10.5, 10.5, 29.0], "elements": "O O Si O O O O O O Si Si O Si Si Si O O O Si O O O Si O O O Si Si O O Si O O O Si O Si O O Si O O O O O Si O Si O Si Si O O Si Si Si O O O O O Si O O O O Si Si O O O O Hf Hf O Hf O O Hf O Hf O O Hf Hf O Hf O Hf O O O O O O Hf O O O O O Hf O Hf O O Hf Hf O O Hf O O O O O O O O O Hf O O O O Hf O O Hf Hf Hf O O Hf O Hf Hf O O O O O Hf O Mg O Mg Mg O Mg O O O Ba Mg O O O Mg Ba", "tags": "1000010001111101010001000001111010010001110111011001110010010001001010101112121211112221212222111111221111212121222121221211221211112222222211221111111111111111", "positions_angstrom": [[5.076, 4.562, 10.374], [2.27, 1.735, 8.647], [4.449, 5.534, 6.45], [8.019, 7.15, 5.457], [8.524, 3.012, 6.682], [10.292, 4.438, 11.226], [5.318, 6.712, 5.709], [0.569, 9.319, 8.897], [6.514, 10.289, 7.947], [1.885, 2.071, 10.17], [1.5, 6.633, 15.158], [6.096, 8.596, 10.138], [10.295, 1.231, 14.873], [8.915, 7.38, 13.181], [6.81, 8.898, 8.765], [9.443, 6.02, 13.755], [5.598, 1.404, 6.084], [8.375, 8.977, 9.358], [6.651, 0.181, 6.349], [6.735, 7.722, 7.655], [9.37, 0.597, 8.101], [3.09, 10.017, 15.517], [8.494, 4.187, 7.794], [1.124, 5.967, 8.573], [9.398, 8.479, 7.148], [2.342, 7.92, 7.426], [1.857, 1.486, 7.06], [9.655, 3.192, 10.452], [2.412, 0.877, 11.093], [1.63, 6.298, 11.861], [8.229, 1.316, 12.369], [7.057, 4.287, 8.495], [10.337, 3.359, 19.156], [2.818, 5.676, 6.356], [5.484, 4.293, 8.839], [6.605, 1.148, 12.815], [4.62, 2.615, 6.582], [8.17, 0.663, 5.912], [8.886, 5.684, 7.378], [3.127, 9.982, 10.739], [1.539, 5.151, 14.576], [4.121, 4.589, 12.746], [1.88, 10.378, 6.828], [2.331, 8.763, 11.494], [8.652, 0.003, 11.657], [1.276, 7.789, 12.345], [4.791, 5.529, 8.045], [2.905, 1.002, 14.889], [1.653, 7.857, 13.966], [1.972, 9.331, 8.061], [1.638, 6.504, 7.106], [8.392, 2.597, 11.305], [4.067, 1.228, 13.744], [4.098, 3.733, 11.426], [9.27, 1.555, 6.778], [6.573, 7.714, 6.035], [10.177, 8.081, 12.223], [0.367, 1.914, 6.501], [4.869, 4.063, 5.85], [4.544, 10.165, 11.613], [4.868, 2.918, 8.184], [9.285, 6.987, 6.496], [3.149, 9.836, 9.053], [4.734, 2.262, 11.43], [9.59, 3.572, 8.822], [6.321, 9.27, 5.563], [5.026, 1.038, 12.435], [9.541, 9.507, 8.404], [0.316, 2.059, 10.416], [3.066, 2.214, 6.262], [1.369, 1.219, 14.325], [0.346, 6.641, 6.104], [3.107, 7.044, 18.149], [8.42, 4.567, 19.343], [10.069, 0.512, 19.858], [3.13, 0.751, 22.006], [6.633, 0.479, 19.756], [8.38, 9.843, 21.527], [4.826, 9.513, 19.475], [6.629, 7.438, 23.54], [9.971, 1.758, 18.048], [10.083, 10.236, 15.519], [10.082, 5.81, 19.856], [6.586, 1.401, 17.9], [10.13, 5.999, 22.017], [3.126, 4.625, 23.49], [8.383, 3.334, 23.113], [8.459, 8.535, 14.229], [4.881, 8.586, 23.111], [6.677, 8.391, 19.419], [1.381, 7.115, 21.724], [4.878, 1.87, 21.72], [4.88, 7.117, 21.722], [3.128, 9.875, 23.474], [2.877, 6.876, 16.029], [8.455, 9.549, 19.415], [4.697, 8.275, 17.837], [1.368, 0.84, 17.995], [6.496, 8.026, 16.128], [10.185, 8.471, 19.574], [10.128, 7.437, 23.54], [3.13, 5.998, 22.017], [3.182, 0.532, 19.864], [1.4, 4.594, 19.487], [4.863, 5.782, 17.754], [8.0, 2.843, 18.341], [6.629, 6.001, 22.014], [3.316, 1.718, 18.086], [10.134, 2.184, 23.533], [5.176, 2.806, 18.154], [8.38, 8.589, 23.112], [8.403, 5.877, 17.821], [8.385, 4.593, 21.534], [1.384, 1.869, 21.715], [1.375, 9.84, 21.526], [8.493, 0.338, 17.806], [6.632, 9.881, 23.483], [8.608, 8.375, 17.608], [4.885, 9.842, 21.528], [10.135, 4.627, 23.491], [1.392, 9.755, 19.396], [3.13, 2.181, 23.54], [6.658, 5.482, 19.781], [1.469, 8.518, 17.77], [4.875, 4.591, 21.534], [4.879, 3.334, 23.115], [2.836, 3.344, 19.044], [6.63, 4.628, 23.485], [8.084, 9.39, 15.927], [6.511, 7.013, 17.881], [10.199, 7.086, 18.001], [1.356, 5.818, 17.933], [8.378, 7.118, 21.723], [10.132, 0.75, 22.007], [6.63, 2.187, 23.536], [1.38, 8.584, 23.111], [6.63, 0.752, 22.008], [3.132, 7.435, 23.543], [10.129, 9.879, 23.482], [8.381, 1.869, 21.72], [0.233, 7.254, 15.985], [3.119, 5.817, 19.87], [1.383, 3.333, 23.113], [1.38, 4.589, 21.532], [1.261, 9.144, 15.827], [4.763, 0.264, 17.862], [1.261, 5.292, 10.263], [0.351, 5.039, 13.009], [3.062, 8.496, 19.714], [4.79, 4.494, 19.369], [2.584, 3.526, 10.664], [9.189, 1.6, 13.708], [7.622, 7.278, 12.185], [3.97, 4.525, 15.387], [7.865, 8.905, 11.228], [6.602, 0.281, 16.102], [3.183, 2.108, 16.061], [10.135, 2.253, 16.122], [4.957, 9.47, 16.25], [5.144, 6.992, 11.861]]}, "structure_after_r2SCAN": {"cell_angstrom": [10.5, 10.5, 29.0], "elements": "O O Si O O O O O O Si Si O Si Si Si O O O Si O O O Si O O O Si Si O O Si O O O Si O Si O O Si O O O O O Si O Si O Si Si O O Si Si Si O O O O O Si O O O O Si Si O O O O Hf Hf O Hf O O Hf O Hf O O Hf Hf O Hf O Hf O O O O O O Hf O O O O O Hf O Hf O O Hf Hf O O Hf O O O O O O O O O Hf O O O O Hf O O Hf Hf Hf O O Hf O Hf Hf O O O O O Hf O Mg O Mg Mg O Mg O O O Ba Mg O O O Mg Ba", "tags": "1000010001111101010001000001111010010001110111011001110010010001001010101112121211112221212222111111221111212121222121221211221211112222222211221111111111111111", "positions_angstrom": [[5.063, 4.577, 10.363], [2.27, 1.735, 8.647], [4.449, 5.534, 6.45], [8.019, 7.15, 5.457], [8.524, 3.012, 6.682], [10.298, 4.428, 11.206], [5.318, 6.712, 5.709], [0.569, 9.319, 8.897], [6.514, 10.289, 7.947], [1.876, 2.046, 10.17], [1.544, 6.646, 15.039], [6.077, 8.598, 10.125], [10.332, 1.27, 14.718], [8.925, 7.338, 13.08], [6.81, 8.898, 8.765], [9.426, 5.982, 13.685], [5.598, 1.404, 6.084], [8.371, 8.97, 9.35], [6.651, 0.181, 6.349], [6.735, 7.722, 7.655], [9.37, 0.597, 8.101], [3.098, 10.049, 15.342], [8.494, 4.187, 7.794], [1.124, 5.967, 8.573], [9.398, 8.479, 7.148], [2.342, 7.92, 7.426], [1.857, 1.486, 7.06], [9.653, 3.19, 10.434], [2.398, 0.852, 11.095], [1.676, 6.26, 11.817], [8.234, 1.321, 12.276], [7.057, 4.287, 8.495], [10.359, 3.424, 18.937], [2.818, 5.676, 6.356], [5.484, 4.293, 8.839], [6.621, 1.134, 12.736], [4.62, 2.615, 6.582], [8.17, 0.663, 5.912], [8.886, 5.684, 7.378], [3.13, 9.972, 10.717], [1.579, 5.151, 14.5], [4.134, 4.521, 12.723], [1.88, 10.378, 6.828], [2.34, 8.732, 11.414], [8.67, 0.011, 11.568], [1.284, 7.754, 12.242], [4.791, 5.529, 8.045], [2.905, 1.036, 14.731], [1.661, 7.868, 13.85], [1.972, 9.331, 8.061], [1.638, 6.504, 7.106], [8.359, 2.61, 11.234], [4.096, 1.292, 13.636], [4.104, 3.699, 11.385], [9.27, 1.555, 6.778], [6.573, 7.714, 6.035], [10.181, 8.008, 12.097], [0.367, 1.914, 6.501], [4.869, 4.063, 5.85], [4.546, 10.154, 11.582], [4.868, 2.918, 8.184], [9.285, 6.987, 6.496], [3.149, 9.836, 9.053], [4.773, 2.244, 11.307], [9.59, 3.572, 8.822], [6.321, 9.27, 5.563], [5.052, 1.043, 12.342], [9.541, 9.507, 8.404], [0.308, 2.052, 10.417], [3.066, 2.214, 6.262], [1.389, 1.26, 14.13], [0.346, 6.641, 6.104], [3.142, 7.099, 17.97], [8.451, 4.613, 19.142], [10.083, 0.571, 19.662], [3.155, 0.798, 21.804], [6.654, 0.541, 19.557], [8.404, 9.89, 21.325], [4.856, 9.57, 19.281], [6.653, 7.485, 23.338], [9.994, 1.806, 17.862], [10.127, 10.282, 15.374], [10.108, 5.862, 19.657], [6.608, 1.458, 17.694], [10.154, 6.046, 21.815], [3.15, 4.671, 23.289], [8.408, 3.381, 22.911], [8.524, 8.558, 14.081], [4.906, 8.632, 22.909], [6.708, 8.451, 19.232], [1.406, 7.162, 21.523], [4.903, 1.916, 21.518], [4.905, 7.164, 21.52], [3.152, 9.922, 23.272], [2.933, 6.929, 15.866], [8.481, 9.607, 19.222], [4.737, 8.323, 17.661], [1.388, 0.881, 17.819], [6.533, 8.1, 15.954], [10.211, 8.527, 19.392], [10.153, 7.484, 23.338], [3.154, 6.045, 21.815], [3.213, 0.586, 19.67], [1.429, 4.643, 19.287], [4.904, 5.836, 17.564], [8.021, 2.888, 18.157], [6.654, 6.048, 21.812], [3.331, 1.759, 17.912], [10.158, 2.231, 23.332], [5.196, 2.866, 17.922], [8.404, 8.635, 22.91], [8.43, 5.917, 17.626], [8.409, 4.64, 21.332], [1.408, 1.915, 21.513], [1.4, 9.887, 21.325], [8.512, 0.389, 17.605], [6.657, 9.927, 23.281], [8.633, 8.423, 17.433], [4.91, 9.888, 21.326], [10.159, 4.674, 23.289], [1.415, 9.798, 19.203], [3.154, 2.228, 23.338], [6.69, 5.546, 19.579], [1.497, 8.563, 17.593], [4.9, 4.638, 21.332], [4.904, 3.381, 22.913], [2.866, 3.405, 18.832], [6.655, 4.674, 23.283], [8.111, 9.448, 15.754], [6.548, 7.061, 17.708], [10.218, 7.128, 17.829], [1.392, 5.868, 17.745], [8.403, 7.164, 21.521], [10.156, 0.796, 21.805], [6.654, 2.234, 23.334], [1.405, 8.631, 22.909], [6.654, 0.799, 21.806], [3.157, 7.482, 23.341], [10.154, 9.925, 23.28], [8.406, 1.915, 21.518], [0.265, 7.279, 15.836], [3.149, 5.867, 19.677], [1.407, 3.38, 22.911], [1.405, 4.636, 21.33], [1.286, 9.164, 15.656], [4.789, 0.319, 17.664], [1.279, 5.252, 10.24], [0.361, 5.0, 12.978], [3.093, 8.553, 19.526], [4.816, 4.55, 19.166], [2.587, 3.497, 10.653], [9.198, 1.637, 13.595], [7.61, 7.243, 12.119], [4.033, 4.506, 15.307], [7.838, 8.909, 11.22], [6.63, 0.346, 15.892], [3.149, 2.137, 15.907], [10.19, 2.315, 15.947], [4.983, 9.532, 16.073], [5.101, 6.958, 11.813]]}, "run_times": ["melt and quench of 2 cells with the learned potential PET-MAD, 64 runs (160 atoms): 1,922 to 4,741 s each on 4 vCPUs (AMD EPYC, Intel Xeon).", "r²SCAN relaxation, 128 runs (160 atoms): 96 to 1,049 s each on 16 vCPUs (AMD EPYC, Intel Xeon).", "HSE06 single point, 4 runs (160 atoms): 416 to 700 s each on 16 vCPUs (AMD EPYC, Intel Xeon)."]}